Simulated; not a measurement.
{"formula": "Bi4V2O11", "space_group": "P2_1/c", "property": "electric field gradients and quadrupole couplings", "method": {"name": "r²SCAN", "program": "dft", "known_error": "In our tests on 74 crystals, 83 quadrupole couplings of various elements lay typically 10% from the measured ones, and within 25% four times in five, though small ones can be far off."}, "notes": ["The gradients are for atoms at rest. Vzz is the tensor's principal value of largest size. A coupling is the size of eQVzz/h, for the isotope's tabulated quadrupole moment Q (Stone, IAEA, INDC(NDS)-0833, 2021, and for Bi arXiv:2503.19488). A site's number counts its element's sites in the structure's order. The gradients are calculated with harder PAW data than usual, which can change the gradients at elements other than Bi by about a tenth.", "Spin–orbit coupling is left out, which can move the gradients at and beside Bi. In our tests it moved some heavy elements' by next to nothing, and Bi's in Bi₂Se₃ by over half."], "caution": "Some of these results are doubtful; see the notes after them.", "values": {"sites": {"Bi1": {"Vzz_1e21_V_per_m2": -47.1, "asymmetry": 0.44, "Vzz_axis": "at 25° to its shortest bond (to O)", "isotope": "209Bi", "quadrupole_coupling_size_MHz": 480, "highest_NQR_line_MHz": 78.8}, "Bi2": {"Vzz_1e21_V_per_m2": -35.7, "asymmetry": 0.5, "Vzz_axis": "at 19° to its shortest bond (to O)", "isotope": "209Bi", "quadrupole_coupling_size_MHz": 364, "highest_NQR_line_MHz": 59.4}, "V": {"Vzz_1e21_V_per_m2": 6.03, "asymmetry": 0.63, "isotope": "51V", "quadrupole_coupling_size_MHz": 7.58, "highest_NQR_line_MHz": 1.56}, "O1": {"Vzz_1e21_V_per_m2": 4.53, "asymmetry": 0.11, "isotope": "17O", "quadrupole_coupling_size_MHz": 2.81, "highest_NQR_line_MHz": 0.84}, "O2": {"Vzz_1e21_V_per_m2": -2.39, "asymmetry": 0.27, "isotope": "17O", "quadrupole_coupling_size_MHz": 1.48, "highest_NQR_line_MHz": 0.438}, "O3": {"Vzz_1e21_V_per_m2": -3.63, "asymmetry": 0.16, "isotope": "17O", "quadrupole_coupling_size_MHz": 2.25, "highest_NQR_line_MHz": 0.671}, "O4": {"Vzz_1e21_V_per_m2": 2.57, "asymmetry": 0.94, "isotope": "17O", "quadrupole_coupling_size_MHz": 1.59, "highest_NQR_line_MHz": 0.426}, "O5": {"Vzz_1e21_V_per_m2": 3.77, "asymmetry": 0.32, "isotope": "17O", "quadrupole_coupling_size_MHz": 2.34, "highest_NQR_line_MHz": 0.687}, "O6": {"Vzz_1e21_V_per_m2": -4.52, "asymmetry": 0.74, "isotope": "17O", "quadrupole_coupling_size_MHz": 2.8, "highest_NQR_line_MHz": 0.773}}}, "structure": {"cell": {"a": 8.013, "b": 11.342, "c": 5.7, "beta": 108.52}, "sites": [["Bi", "4e", 0.3385, 0.1267, 0.4811], ["Bi", "4e", 0.3391, 0.6256, 0.3879], ["V", "4e", 0.0184, 0.614, 0.7244], ["O", "2a", 0, 0, 0], ["O", "4e", 0.1136, 0.7256, 0.6288], ["O", "4e", 0.1632, 0.5551, 0.9837], ["O", "4e", 0.1885, 0.1523, 0.7741], ["O", "4e", 0.4946, 0.5059, 0.7468], ["O", "4e", 0.5076, 0.2465, 0.259]], "relaxed_in": "r²SCAN", "starting_structure": "a calculated one from the Alexandria database"}, "ground_state": {"method": "r²SCAN", "program": "dft", "energy_above_hull_meV_per_atom": 6, "magnetic_order": "none"}, "notes_on_the_results": {"notes": ["By Löwdin's projections, Bi1's p orbital along the axis of Vzz holds 0.60 electrons, and the two across it 0.50 each on average; Bi2's p orbital along the axis of Vzz holds 0.57 electrons, and the two across it 0.50 each on average. These counts move charge from anions to cations, so they compare only between sites with like neighbours, and to about 0.03 electron. In our tests an imbalance of under 0.2 electron followed the gradient poorly.", "Where the asymmetry is near 1, Vzz's sign and axis say little.", "The remaining notes are on the crystal's structure and ground state.", "Such an estimate is often off by about 10 meV per atom. The estimate rests on a structure that a learned potential relaxed, and DFT didn't.", "Without spin–orbit coupling, a wide gap in r²SCAN of an oxide of Bi is typically within about 10% of the measured edge of absorption."]}, "run_times": {"this_property": ["r²SCAN single point with electric field gradients (34 atoms, 90 k-points, 800 eV cutoff): 47 s on 16 vCPUs (AMD EPYC).", "r²SCAN single point (34 atoms, 90 k-points): 37 s on 16 vCPUs (AMD EPYC).", "Together these used 22 vCPU-minutes."]}}